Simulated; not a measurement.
{"formula": "SrNiO3", "space_group": "P6_3/mmc", "property": "phonon spectrum", "method": {"name": "harmonic phonons by finite displacements in r²SCAN+U", "program": "Our DFT code for the forces and phonopy 4.13 for the interpolation, with our own scripts for the force constants and sums", "known_error": "In our tests of r²SCAN, 11 of 136 crystals with a measured structure had an imaginary mode, and in 7 crystals whose lowest mode was at 20i to 73i cm⁻¹, VASP's lay within 9 cm⁻¹ of it."}, "notes": ["The force constants are from frozen waves at 6 distinct wavevectors, on a superlattice that is at least 10 Å across.", "The LO–TO splitting is from Born charges and ε∞ found by perturbation theory in our DFT code with r²SCAN+U.", "The optical frequencies at Γ are without the shift of the longitudinal modes.", "The zone's boundary is listed only where a wave doubles the cell.", "The dispersion's lines are in the reciprocal axes of the conventional cell, and run from Γ up to the wave that doubles the primitive cell. A point with * is interpolated, which is least sure for the lowest branches, and can make a real mode imaginary. At ζ = 0 the longitudinal modes have their shift for that direction. A mode with * that lies below the lowest calculated one may be the interpolation's own error.", "A negative frequency is an imaginary one.", "The remaining notes are on the crystal's structure and ground state.", "In a compound of low-spin Fe, Co or Ni without moments, the gap in r²SCAN+U can be too wide as well as too narrow."], "caution": "Some of these results are doubtful; see the notes after them.", "values": {"has_imaginary_modes": true, "most_imaginary_frequency_cm-1": -68, "most_imaginary_at": "M", "highest_frequency_cm-1": 690, "optical_frequencies_at_gamma_cm-1": [-46, 82, 142, 143, 143, 150, 150, 299, 299, 328, 352, 352, 434, 434, 445, 445, 466, 466, 494, 505, 544, 554, 554, 632, 632, 660, 679], "highest_longitudinal_frequency_at_gamma_cm-1": 683, "frequencies_at_zone_boundary_cm-1": {"M": [-68, 40, 51, 100, 102, 120, 160, 177, 187, 190, 304, 314, 351, 351, 389, 425, 443, 448, 450, 465, 476, 485, 487, 537, 549, 580, 632, 643, 648, 690], "L": [51, 51, 103, 103, 138, 138, 167, 167, 186, 186, 285, 285, 316, 316, 418, 418, 450, 450, 476, 476, 489, 489, 580, 580, 598, 598, 602, 602, 626, 626], "A": [67, 67, 79, 79, 79, 79, 167, 167, 167, 167, 256, 256, 330, 330, 426, 426, 426, 426, 479, 479, 479, 479, 582, 582, 582, 582, 610, 610, 668, 668]}, "dispersion_cm-1": {"(ζ, 0, 0)": {"ζ = 0": [-46, 0, 0, 0, 82, 142, 143, 143, 150, 232, 299, 299, 328, 352, 352, 434, 435, 445, 445, 466, 466, 494, 505, 544, 554, 554, 632, 660, 679, 683], "ζ = 1/4*": [-54, 9, 61, 71, 105, 123, 134, 156, 172, 219, 302, 307, 337, 354, 370, 429, 442, 444, 447, 465, 471, 489, 495, 541, 552, 565, 632, 652, 664, 687], "ζ = 1/2": [-68, 40, 51, 100, 102, 120, 160, 177, 187, 190, 304, 314, 351, 351, 389, 425, 443, 448, 450, 465, 476, 485, 487, 537, 549, 580, 632, 643, 648, 690]}, "(ζ, ζ, 0)": {"ζ = 0": [-46, 0, 0, 0, 82, 142, 143, 143, 150, 232, 299, 299, 328, 352, 352, 434, 435, 445, 445, 466, 466, 494, 505, 544, 554, 554, 632, 660, 679, 683], "ζ = 1/3*": [-71, 45, 45, 90, 132, 132, 163, 163, 183, 194, 310, 310, 354, 371, 371, 439, 439, 445, 445, 474, 474, 482, 483, 536, 561, 561, 642, 645, 665, 665], "ζ = 1/2": [-68, 40, 51, 100, 102, 120, 160, 177, 187, 190, 304, 314, 351, 351, 389, 425, 443, 448, 450, 465, 476, 485, 487, 537, 549, 580, 632, 643, 648, 690]}, "(0, 0, ζ)": {"ζ = 0": [0, 0, 0, 82, 95, 142, 143, 143, 150, 150, 299, 299, 328, 352, 352, 434, 434, 445, 445, 466, 466, 505, 544, 554, 554, 632, 632, 640, 660, 679], "ζ = 5/24*": [-16, -16, 62, 77, 135, 135, 150, 150, 161, 173, 245, 245, 315, 389, 389, 433, 433, 455, 455, 458, 473, 473, 556, 556, 572, 622, 622, 633, 663, 676], "ζ = 1/4": [-13, -13, 64, 75, 131, 131, 151, 151, 184, 186, 230, 230, 309, 396, 396, 433, 433, 443, 459, 459, 476, 476, 558, 558, 578, 618, 618, 631, 664, 675], "ζ = 1/2": [67, 67, 79, 79, 79, 79, 167, 167, 167, 167, 256, 256, 330, 330, 426, 426, 426, 426, 479, 479, 479, 479, 582, 582, 582, 582, 610, 610, 668, 668]}}, "density_of_states": {"bin_width_cm-1": 40, "percent_of_modes": [2, 7, 6, 9, 7, 3, 3, 3, 3, 3, 8, 14, 5, 4, 8, 7, 6, 1], "percent_imaginary": 0.6}, "mean_frequency_cm-1": null, "zero_point_energy_meV_per_atom": null, "vibrational_entropy_J_per_K_mol_atoms": null, "isochoric_heat_capacity_J_per_K_mol_atoms": null}, "structure": {"cell": {"a": 5.379, "c": 4.735}, "sites": [["Sr", "2c", "1/3", "2/3", 0.25], ["Ni", "2a", 0, 0, 0], ["O", "6h", 0.8459, 0.6918, 0.25]], "relaxed_in": "r²SCAN+U (U = 2.4 eV on Ni)", "starting_structure": "a calculated one from the Materials Cloud three-dimensional crystals database, as copied in the data set Massive Atomic Diversity"}, "ground_state": {"method": "r²SCAN+U", "program": "our DFT code", "energy_above_hull_meV_per_atom": 17, "magnetic_order": "none"}, "notes_on_the_results": {"notes": ["There are imaginary modes at 3 of the 6 wavevectors that were calculated. The lowest calculated mode is 68i cm⁻¹ at M. It has 51% of its kinetic energy on Ni and 49% on O, and moves the atoms mostly along c. O moves furthest. So the crystal would distort at 0 K, unless zero-point motion prevents it. Heat can make such a structure stable, which harmonic phonons can't show.", "The sums over the modes don't count as values, since they need every mode to be real. With every imaginary mode, which is 0.6% of all, taken as a real one of the same size, the sums over the zone give a mean frequency of 362 cm⁻¹, a zero-point energy of 67.4 meV per atom, and at 298 K an entropy of 20.5 and a heat capacity of 18.8 J/(K·mol of atoms).", "The remaining notes are on the crystal's structure and ground state.", "The crystal lies 17 meV per atom above another structure of this formula, one from our own calculations in space group Pnma."]}, "run_times": {"this_property": ["Our DFT code, r²SCAN+U single point (10 atoms, 288 k-points): 11 s on 4 vCPUs (AMD EPYC).", "Our DFT code, r²SCAN+U single point, 26 runs: from 10 s (10 atoms, 288 k-points) to 49 s (40 atoms, 72 k-points) on 16 vCPUs (AMD EPYC), summing to 9.9 min.", "Our DFT code, r²SCAN+U DFPT permittivity and Born charges with their ground state (10 atoms, 150 k-points, 6×6×6 k-mesh for the field's response in a reduced basis, 10×10×10 k-mesh for the sum of the electric susceptibility): 2.7 min on 4 vCPUs (AMD EPYC).", "phonopy, phonon spectrum and thermal properties from given force constants (10 atoms): 2 s on 4 vCPUs (Intel Xeon).", "phonopy, phonon density of states from given force constants (10 atoms): 2 s on 4 vCPUs (Intel Xeon).", "phonopy, phonon dispersion from given force constants (10 atoms): 1 s on 4 vCPUs (Intel Xeon).", "Together these used 2.8 vCPU-hours."]}}